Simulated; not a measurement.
{"material": "amorphous As₃₉Ge₆Te₅₅", "family": "selector and phase-change alloys", "design": {"base": "Te", "second": "As", "second_percent": 39, "third": "Ge", "third_percent": 6, "fourth": null, "fourth_percent": 0}, "nominal_atomic_percent": {"As": 39.0, "Ge": 6.0, "Te": 55.0}, "method": "One cell of this glass, which learned potentials quenched from the melt and DFT then relaxed. One cell's values scatter about the glass's. The melts were cooled under a load, which was chosen to bring six trial glasses near their measured densities. So fast a quench leaves more disorder than a real glass has, and the composition may really crystallise or unmix. VASP then calculated the cells in r²SCAN+rVV10 at one k-point, without spin. A cell counts as relaxed if no force is over 0.15 eV/Å. A learned potential proposes how the ions follow a strain or a field, and directions in which it slides are pinned. That can leave one cell's modulus a fifth too high. The moduli are Voigt's averages, an upper bound. Neighbours are counted within 0.4 Å of the sum of their covalent radii but not across four-membered rings, and their means are over the atoms. The mean bond length averages each kind of bond's median. The formation energy is from the elements' crystals and molecules, whose runs had their own cutoff and k-meshes, with no correction. The electrons' responses are plain r²SCAN's. The spectrum is of independent electrons on a finer mesh, with the empty bands raised by HSE06's shift. Tauc's line is fitted where α is 100,000 to 400,000 per cm. The index is at 1550 nm, from that spectrum alone. The index leaves out the defects' absorption, below the Tauc gap or under 0.25 eV in r²SCAN. A nearly gapless cell's index can be a fifth from the others'.", "check_against_measurements": {"summary": "Against measurements on chalcogenide films and glasses, this method's mean error, and its root-mean-square error in a change, were: density 3% low and 4% (32 cases, and 1 with no value); Young's modulus 14% low and 20% (32 cases); index 7% high and 11% (18 cases); dielectric constant κ 4% high and 24% (8 cases, and 2 with no value); Tauc gap 22% low and 29% (27 cases). Over amorphous materials of all sorts, they were 1% high and 2% for 50 bond lengths, and 1% high and 13% for 53 coordination numbers. Between like materials the Tauc gap did no better than predicting no change. There were too few cases to judge dielectric constant κ. No formation energy or thermal conductivity was compared.", "properties": {"density": {"bar": "met", "least_change_taken_as_resolved": "10%"}, "Young's modulus": {"bar": "missed, with an error in a change of 20%, against a bar of 13% and 44% for predicting no change", "least_change_taken_as_resolved": "22%"}, "refractive index": {"bar": "missed, with an error in a change of 11%, against a bar of 3.5% and 22% for predicting no change", "least_change_taken_as_resolved": "13%"}, "mean bond length": {"bar": "missed, with an error in a change of 2.7% among films, against a bar of 2% and 22% for predicting no change", "least_change_taken_as_resolved": "4%"}, "mean coordination number": {"bar": "missed, with an error in a change of 13% (15% among films), against a bar of 10% and 69% for predicting no change", "least_change_taken_as_resolved": "17%"}}, "failed": {"Tauc gap, between like materials": "an error in a change of 29%, against a bar of 9% and 24% for predicting no change"}}, "atoms_in_the_cell": {"As": 40, "Ge": 6, "Te": 56}, "density_g_per_cm3": 5.201, "youngs_modulus_gpa": 16.044, "mean_coordination": 2.588, "mean_bond_length_angstrom": 2.637, "formation_energy_ev_per_atom": 0.114, "static_dielectric_constant": 21.03, "refractive_index": 4.195, "tauc_gap_ev": 0.708, "bulk_modulus_gpa": 13.699, "shear_modulus_gpa": 6.148, "electronic_dielectric_constant": 15.346, "hse06_gap_between_levels_at_gamma_ev": 0.537, "failures": [], "structure_from_the_learned_potential": {"cubic_cell_side_angstrom": 14.777, "positions_angstrom": {"As": [[9.5, 5.58, 3.811], [3.699, 9.295, 1.01], [7.503, 11.925, 7.505], [0.546, 5.468, 6.762], [12.494, 12.84, 1.451], [10.328, 1.606, 12.488], [12.721, 1.172, 13.057], [10.33, 8.991, 5.05], [6.916, 7.651, 10.444], [0.54, 13.333, 7.577], [13.822, 12.603, 12.81], [0.831, 6.62, 4.595], [11.188, 6.654, 5.271], [8.23, 6.227, 8.87], [2.43, 2.634, 13.163], [3.986, 11.504, 4.523], [10.986, 9.571, 7.393], [4.631, 5.713, 2.032], [9.375, 2.763, 14.458], [8.515, 13.993, 0.306], [5.766, 6.127, 4.2], [13.236, 9.564, 10.484], [9.139, 1.723, 3.249], [9.583, 13.967, 12.804], [3.449, 6.828, 13.463], [7.464, 3.413, 6.282], [6.373, 3.796, 8.477], [12.901, 12.117, 5.44], [9.608, 1.412, 8.847], [12.04, 13.773, 14.001], [14.166, 11.165, 7.376], [10.064, 0.945, 1.104], [11.259, 4.235, 0.477], [3.623, 13.667, 5.617], [3.319, 2.803, 9.971], [2.79, 9.2, 13.501], [2.95, 0.87, 11.45], [4.847, 13.481, 0.076], [5.66, 7.719, 0.96], [1.242, 13.017, 5.233]], "Ge": [[10.172, 6.698, 12.081], [13.374, 8.539, 12.765], [8.667, 9.852, 8.082], [5.615, 2.231, 2.852], [14.695, 1.72, 8.668], [1.806, 0.049, 2.609]], "Te": [[13.145, 6.237, 3.553], [3.101, 5.86, 7.317], [10.756, 6.699, 9.517], [12.45, 10.074, 3.913], [2.836, 9.055, 9.763], [7.636, 6.305, 12.572], [3.909, 7.611, 5.309], [11.746, 8.014, 0.933], [10.887, 12.18, 7.111], [4.688, 3.851, 12.017], [10.733, 0.11, 4.599], [2.703, 12.815, 13.461], [1.573, 7.895, 1.641], [8.073, 0.868, 6.76], [14.143, 7.626, 7.589], [6.762, 14.75, 3.489], [6.254, 11.351, 14.243], [6.265, 11.796, 3.21], [13.419, 2.614, 0.324], [8.39, 9.85, 10.65], [1.607, 4.347, 3.443], [5.944, 0.751, 13.334], [3.536, 1.802, 1.427], [0.947, 14.586, 0.026], [0.651, 3.996, 11.918], [0.561, 0.17, 10.665], [5.009, 3.335, 5.183], [8.236, 3.178, 10.239], [5.118, 1.474, 8.632], [14.114, 10.52, 14.383], [0.782, 10.783, 10.389], [13.263, 0.165, 7.182], [7.504, 7.844, 6.909], [12.328, 12.163, 10.703], [2.0, 2.013, 7.06], [2.777, 12.288, 2.292], [8.471, 11.994, 5.045], [9.949, 12.097, 1.52], [13.046, 3.677, 9.237], [1.079, 5.939, 14.201], [7.237, 14.141, 11.38], [1.327, 10.389, 5.804], [3.473, 6.328, 10.927], [10.672, 9.037, 13.263], [14.262, 6.888, 10.237], [6.66, 4.165, 1.311], [6.666, 8.596, 3.248], [11.898, 4.942, 12.774], [4.702, 10.29, 12.028], [3.821, 12.818, 8.111], [9.363, 6.576, 1.325], [11.158, 2.978, 7.374], [0.159, 2.536, 4.977], [5.289, 10.551, 7.547], [11.091, 3.539, 3.551], [12.966, 0.161, 3.0]]}}, "structure_relaxed_by_dft": {"cubic_cell_side_angstrom": 15.004, "positions_angstrom": {"As": [[9.762, 5.844, 3.716], [3.73, 9.437, 0.989], [7.74, 12.306, 7.592], [0.417, 5.431, 6.805], [12.778, 12.926, 1.387], [10.487, 1.328, 12.545], [12.92, 1.041, 13.17], [10.598, 9.117, 5.253], [6.885, 7.922, 10.585], [0.465, 13.284, 7.849], [14.159, 12.578, 12.997], [0.782, 6.424, 4.582], [11.391, 6.738, 5.407], [8.09, 6.531, 8.88], [2.416, 2.911, 13.427], [4.04, 11.697, 4.644], [11.206, 9.822, 7.606], [4.732, 5.765, 2.125], [9.437, 2.573, 14.411], [8.781, 14.165, 0.384], [5.83, 6.325, 4.292], [13.764, 9.299, 11.044], [9.609, 1.886, 3.078], [9.646, 13.988, 13.022], [3.489, 7.109, 13.534], [7.486, 3.533, 6.396], [6.38, 3.896, 8.608], [13.164, 12.22, 5.43], [9.72, 1.511, 8.95], [12.324, 13.782, 14.113], [14.275, 11.162, 7.416], [10.414, 0.94, 0.94], [11.202, 4.232, 0.011], [3.485, 13.864, 5.66], [3.388, 2.937, 10.235], [2.866, 9.495, 13.647], [3.038, 1.071, 11.818], [4.852, 13.635, 0.273], [5.667, 7.802, 1.009], [1.121, 13.072, 5.466]], "Ge": [[10.182, 6.971, 12.084], [14.08, 8.171, 13.358], [8.848, 10.165, 8.222], [5.706, 2.34, 2.886], [0.033, 1.551, 8.916], [1.848, 14.884, 2.843]], "Te": [[13.285, 6.456, 3.607], [2.958, 5.835, 7.461], [10.624, 6.891, 9.488], [12.688, 10.093, 3.985], [3.053, 9.197, 10.0], [7.67, 6.499, 12.612], [3.921, 7.637, 5.553], [12.078, 8.429, 0.447], [11.073, 12.401, 7.004], [4.688, 3.958, 12.348], [11.085, 0.227, 4.508], [2.695, 13.065, 13.82], [1.562, 8.062, 1.632], [8.195, 1.01, 6.85], [14.202, 7.656, 7.498], [7.316, 0.357, 3.474], [6.264, 11.48, 14.657], [6.257, 12.453, 3.394], [13.311, 2.701, 0.141], [8.442, 10.106, 10.829], [1.452, 4.061, 3.532], [5.994, 0.652, 13.92], [3.61, 1.584, 1.567], [0.931, 14.733, 0.281], [0.642, 4.162, 12.028], [0.796, 0.078, 10.924], [5.067, 3.354, 5.261], [8.342, 3.325, 10.256], [5.153, 1.57, 8.825], [14.521, 10.44, 14.672], [0.787, 10.806, 10.487], [13.491, 0.01, 7.502], [7.561, 8.264, 6.978], [12.869, 12.246, 10.795], [2.039, 1.897, 7.219], [2.626, 12.298, 2.49], [8.538, 12.149, 5.057], [10.256, 12.26, 1.547], [13.341, 3.469, 9.49], [1.03, 6.257, 14.328], [7.267, 14.476, 11.826], [1.358, 10.454, 5.985], [3.47, 6.543, 11.008], [10.576, 9.352, 13.171], [14.296, 6.883, 10.155], [6.795, 4.241, 1.427], [6.406, 8.803, 3.337], [11.849, 5.076, 12.618], [4.924, 10.504, 12.346], [3.94, 13.213, 8.183], [9.626, 7.244, 1.49], [11.441, 2.96, 7.544], [0.056, 2.343, 5.206], [5.489, 10.991, 7.768], [11.487, 3.874, 3.447], [13.338, 15.002, 2.98]]}}, "run_times": ["melt and quench on a learned NEP in LAMMPS, and an anneal on PET-MAD-S 1.6, 6 runs (98 to 102 atoms): 695 to 932 s each on 4 vCPUs (AMD EPYC, Intel Xeon).", "r²SCAN+rVV10 relaxation in VASP, 6 runs (98 to 102 atoms): 860 to 1,870 s each on 16 vCPUs (AMD EPYC, Intel Xeon).", "r²SCAN response to a field in VASP, 3 runs (98 to 102 atoms): 2,110 to 3,707 s each on 16 vCPUs (AMD EPYC, Intel Xeon).", "r²SCAN+rVV10 force constants in VASP, 3 runs (98 to 102 atoms): 451 to 1,111 s each on 16 vCPUs (AMD EPYC, Intel Xeon).", "r²SCAN+rVV10 elastic constants in VASP, 6 runs (98 to 102 atoms): 916 to 2,270 s each on 16 vCPUs (AMD EPYC, Intel Xeon).", "HSE06 levels in VASP, 4 runs (98 to 102 atoms): 221 to 264 s each on 16 vCPUs (AMD EPYC, Intel Xeon).", "r²SCAN optical spectrum in VASP, 4 runs (98 to 102 atoms): 525 to 979 s each on 16 vCPUs (AMD EPYC, Intel Xeon).", "r²SCAN response to a field in VASP, with no result: 7,334 s on 16 vCPUs (AMD EPYC)."]}